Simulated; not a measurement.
{"material": "amorphous SiO₂/largely crystalline HfO₂ with an oxide layer of 75% Y and 25% Lu", "family": "dipole layers between amorphous silica and largely crystalline hafnia", "design": {"dopant": "Y", "codopant": "Lu", "share": 25}, "added_cations_1e14_per_cm2": {"Lu": 1.81, "Y": 5.44}, "method": "Learned potentials made this structure. NEP89 quenched the two films, and PET-MAD relaxed them, and then, with every mass set to 25 u, melted the middle of the stack at 5000 K, held it at 3200 K for 4.5 ps, cooled it to 1400 K in 9 ps and then to 100 K, and relaxed it. r²SCAN at 500 eV (PAW, Γ point, dipole correction) then relaxed it for up to 12 steps, towards 0.12 eV/Å. Atoms tagged 0 stayed where the potentials put them, and those tagged 2 moved as one body. The undoped stacks' and crystalline oxides' values were calculated beforehand in the DFT code, with the same PAW files. A threshold shift is the vacuum step of a blank, which is the same stack with a layer of HfO₂, less this stack's.", "check_against_measurements": "This method missed its check: for six elements, differences between mean shifts were 0.32 V off, where 0.25 was allowed and predicting no change gives 0.44. That supports a large change's direction, and not its size. The other quantities are unchecked. No measured shift was compared for Lu. Measured with Y alone, in other stacks: −0.14 V for 0.1 nm of its oxide, and −0.22 V for 0.7 nm (Zheng et al., IEEE Transactions on Electron Devices, 2022).", "limits": "There is no silicon channel, gate metal or fixed charge, and the layer was put at the interface by hand. The potentials have no explicit long-range electrostatics. PET-MAD's energies favour large dipoles more than r²SCAN's do, so it probably exaggerates differences between layers. The slab's free faces can set its gap. The melt's height is fixed by an assumed volume for each oxide, which the added thickness mostly repeats.", "note": "This is one small glass. Its step scatters from glass to glass by 0.6 to 1.2 V, depending on the layer, so only the mean of many is a prediction. A state's shares are as the DFT code divides it among the atoms, and another division would give other shares.", "zero_of_the_shifts": "The blank only adds HfO₂ to HfO₂, which should shift nothing, yet its vacuum step lies 0.26 ± 0.05 V from that of the stack with no layer, for an unknown cause. So the zero of these shifts is unsure by about that much, and those from the blank were mostly more negative than the measured ones.", "threshold_shift_of_all_cells_V": {"mean": -0.288, "standard_error": 0.077, "cells": 128, "mean_from_the_stack_with_no_layer": -0.024}, "r2SCAN": {"vacuum_step_hafnia_less_silica_eV": -1.083, "slab_gap_eV": 4.169, "highest_filled_state_shares": {"O": 0.92, "Si": 0.0, "Hf": 0.02, "Lu": 0.03, "Y": 0.02}, "lowest_empty_state_shares": {"O": 0.46, "Si": 0.0, "Hf": 0.51, "Lu": 0.0, "Y": 0.03}, "threshold_shift_V": -0.505, "largest_force_left_eV_per_angstrom": 0.178, "dopants": {"Lu": {"effective_coordination_number": 5.72, "oxygen_bond_angstrom": 2.195, "share_of_its_oxygens_on_Si": 0.08, "share_of_its_oxygens_on_Hf": 0.83}, "Y": {"effective_coordination_number": 5.01, "oxygen_bond_angstrom": 2.236, "share_of_its_oxygens_on_Si": 0.5, "share_of_its_oxygens_on_Hf": 0.42}}, "Si_O_Si_bridges": 41, "oxygens_on_one_Si": 14, "O_O_bonds": 0}, "structure_from_the_learned_potentials": {"cell_angstrom": [10.5, 10.5, 29.0], "elements": "O Si O O Si O O O O O O O Si Si O O Si Si O O Si O O O O O O Si Si O Si Si O Si Si Si O Si O O O Si Si O O O O O Si Si O O Si Si O O O O O O Si O O O O Si O O O O Si O O O O Hf O O Hf O O O O O O O Hf O O O O O O Hf O O O O Hf O O O Hf Hf O O Hf Hf O O O O O O O O Hf O Hf O Hf Hf O Hf O Hf O Hf O Hf Hf O Hf O O Hf O Hf Hf O O Hf O Hf Lu Y O O O Y Lu O O O Y O O O Y O Y O O Y", "tags": "11101010001001110000010010011111101100010101111100010010000101001011001012222211221111222121212211221211112221111112122212222121211121212221121111111111111111111111", "positions_angstrom": [[1.606, 3.342, 9.674], [0.776, 8.437, 10.882], [10.148, 2.168, 11.304], [10.174, 3.996, 5.194], [7.852, 2.358, 16.657], [6.128, 1.006, 5.672], [5.757, 0.874, 10.16], [4.032, 7.667, 8.295], [0.287, 7.834, 7.51], [8.171, 8.088, 7.859], [4.93, 0.714, 12.272], [9.475, 1.37, 5.585], [5.433, 10.312, 6.566], [3.143, 3.808, 9.49], [9.976, 8.543, 9.841], [7.603, 1.9, 12.38], [9.619, 8.668, 8.26], [2.504, 10.096, 6.828], [2.319, 4.42, 5.572], [2.261, 8.677, 6.026], [0.765, 8.012, 5.965], [6.735, 6.994, 9.82], [1.303, 0.606, 6.455], [10.314, 9.224, 5.355], [3.491, 5.415, 13.359], [5.412, 8.695, 6.248], [7.575, 3.194, 5.496], [0.434, 3.561, 10.812], [5.304, 10.11, 11.053], [3.54, 4.996, 10.548], [4.318, 5.075, 11.994], [8.648, 1.364, 11.235], [9.865, 4.29, 9.872], [4.936, 7.294, 6.991], [4.187, 2.192, 11.767], [3.146, 1.617, 14.414], [6.409, 2.52, 7.798], [6.594, 1.3, 8.859], [6.242, 6.45, 7.438], [2.45, 0.139, 14.415], [8.523, 5.543, 8.418], [6.546, 7.246, 11.384], [10.264, 0.127, 6.239], [8.05, 1.452, 9.679], [0.91, 4.329, 12.099], [1.342, 9.851, 11.384], [3.868, 2.475, 10.182], [4.076, 9.31, 10.431], [9.132, 2.937, 5.902], [0.816, 5.0, 5.826], [6.099, 10.469, 8.049], [2.009, 7.739, 10.034], [6.217, 2.586, 6.173], [9.75, 4.507, 8.292], [7.822, 6.863, 12.209], [9.269, 3.171, 7.506], [0.504, 5.069, 7.424], [4.152, 6.164, 6.115], [0.719, 6.55, 5.262], [2.874, 2.02, 12.737], [3.755, 4.588, 6.345], [0.313, 7.582, 12.199], [2.544, 9.824, 8.42], [3.454, 4.271, 7.909], [8.188, 3.549, 15.702], [7.463, 6.754, 8.431], [4.748, 1.621, 14.74], [7.736, 1.034, 15.733], [3.888, 0.28, 6.425], [4.923, 3.544, 5.847], [3.162, 8.604, 9.298], [9.679, 10.195, 7.702], [6.619, 0.932, 19.806], [2.7, 2.576, 21.786], [10.475, 2.568, 21.981], [4.104, 7.818, 22.276], [2.733, 0.819, 23.737], [7.984, 0.82, 23.737], [10.455, 7.207, 18.454], [1.352, 10.054, 17.818], [10.468, 6.064, 21.985], [7.978, 4.319, 23.752], [1.01, 2.568, 18.174], [7.145, 9.836, 13.996], [1.302, 0.708, 20.101], [2.414, 7.189, 15.024], [9.351, 4.315, 22.276], [2.728, 4.316, 23.747], [0.294, 0.813, 23.796], [3.902, 9.722, 18.057], [2.692, 6.062, 21.789], [1.302, 5.645, 18.415], [7.942, 6.062, 21.791], [7.764, 5.969, 19.704], [7.951, 2.578, 21.791], [10.475, 9.563, 21.977], [6.706, 7.714, 19.435], [3.939, 7.974, 20.066], [1.442, 2.567, 23.369], [7.981, 7.816, 23.742], [1.463, 7.886, 19.642], [5.54, 7.822, 23.806], [5.128, 8.095, 18.146], [0.018, 0.867, 18.588], [9.112, 9.804, 18.102], [8.985, 4.279, 20.189], [4.104, 4.319, 22.276], [6.693, 2.57, 23.373], [5.221, 9.567, 21.984], [8.304, 7.616, 14.948], [0.073, 5.203, 15.2], [4.026, 2.51, 18.031], [9.16, 7.746, 20.071], [3.576, 4.356, 20.132], [6.456, 2.457, 17.551], [0.29, 7.816, 23.801], [4.146, 6.177, 15.298], [5.544, 0.819, 23.799], [9.356, 7.814, 22.273], [5.537, 4.319, 23.805], [5.16, 0.856, 18.417], [4.11, 0.821, 22.272], [2.729, 7.816, 23.744], [6.688, 6.068, 23.376], [5.226, 2.571, 21.983], [5.082, 4.281, 17.669], [5.218, 6.07, 21.99], [7.794, 9.593, 19.565], [2.699, 9.566, 21.788], [2.845, 6.184, 19.652], [6.603, 1.125, 13.957], [6.552, 4.371, 19.268], [1.441, 9.563, 23.368], [9.111, 0.888, 20.16], [7.951, 9.566, 21.789], [7.804, 2.658, 19.668], [0.287, 4.314, 23.802], [9.361, 0.815, 22.271], [6.691, 9.568, 23.37], [3.939, 0.776, 20.085], [6.463, 9.726, 17.916], [1.437, 6.063, 23.373], [4.918, 7.741, 16.225], [2.495, 9.636, 19.603], [8.598, 9.409, 15.952], [8.743, 8.586, 12.988], [8.782, 6.037, 17.988], [9.177, 10.46, 11.834], [8.884, 2.196, 17.933], [0.722, 0.597, 12.888], [2.574, 2.502, 19.641], [4.48, 6.131, 18.428], [2.144, 2.606, 15.166], [3.391, 4.811, 16.492], [1.346, 4.034, 16.564], [10.25, 9.815, 14.547], [6.33, 8.93, 11.51], [10.419, 7.97, 16.698], [1.579, 9.103, 15.761], [5.288, 6.367, 11.898], [1.186, 5.939, 13.478], [4.982, 3.561, 12.219], [5.934, 5.176, 16.12], [8.468, 5.692, 15.8]]}, "structure_after_r2SCAN": {"cell_angstrom": [10.5, 10.5, 29.0], "elements": "O Si O O Si O O O O O O O Si Si O O Si Si O O Si O O O O O O Si Si O Si Si O Si Si Si O Si O O O Si Si O O O O O Si Si O O Si Si O O O O O O Si O O O O Si O O O O Si O O O O Hf O O Hf O O O O O O O Hf O O O O O O Hf O O O O Hf O O O Hf Hf O O Hf Hf O O O O O O O O Hf O Hf O Hf Hf O Hf O Hf O Hf O Hf Hf O Hf O O Hf O Hf Hf O O Hf O Hf Lu Y O O O Y Lu O O O Y O O O Y O Y O O Y", "tags": "11101010001001110000010010011111101100010101111100010010000101001011001012222211221111222121212211221211112221111112122212222121211121212221121111111111111111111111", "positions_angstrom": [[1.66, 3.31, 9.702], [0.746, 8.59, 10.838], [10.13, 2.311, 11.254], [10.174, 3.996, 5.194], [7.405, 2.865, 16.353], [6.128, 1.006, 5.672], [5.932, 0.772, 10.222], [4.032, 7.667, 8.295], [0.287, 7.834, 7.51], [8.171, 8.088, 7.859], [4.823, 0.812, 12.226], [9.475, 1.37, 5.585], [5.433, 10.312, 6.566], [3.172, 3.815, 9.458], [9.942, 8.604, 9.829], [7.575, 2.25, 12.202], [9.619, 8.668, 8.26], [2.504, 10.096, 6.828], [2.319, 4.42, 5.572], [2.261, 8.677, 6.026], [0.765, 8.012, 5.965], [6.792, 7.02, 9.851], [1.303, 0.606, 6.455], [10.314, 9.224, 5.355], [3.319, 5.669, 13.202], [5.412, 8.695, 6.248], [7.575, 3.194, 5.496], [0.485, 3.651, 10.792], [5.304, 10.114, 11.123], [3.536, 5.033, 10.485], [4.226, 5.148, 11.963], [8.595, 1.585, 11.126], [9.939, 4.401, 9.861], [4.936, 7.294, 6.991], [4.105, 2.26, 11.702], [2.951, 1.995, 14.284], [6.409, 2.52, 7.798], [6.594, 1.3, 8.859], [6.242, 6.45, 7.438], [2.242, 0.53, 14.38], [8.523, 5.543, 8.418], [6.571, 7.215, 11.419], [10.264, 0.127, 6.239], [8.061, 1.63, 9.566], [0.94, 4.459, 12.05], [1.331, 10.012, 11.262], [3.989, 2.504, 10.087], [4.106, 9.313, 10.436], [9.132, 2.937, 5.902], [0.816, 5.0, 5.826], [6.099, 10.469, 8.049], [1.989, 7.806, 10.072], [6.217, 2.586, 6.173], [9.75, 4.507, 8.292], [7.835, 6.898, 12.299], [9.269, 3.171, 7.506], [0.504, 5.069, 7.424], [4.152, 6.164, 6.115], [0.719, 6.55, 5.262], [2.723, 2.186, 12.56], [3.755, 4.588, 6.345], [0.161, 7.842, 12.157], [2.544, 9.824, 8.42], [3.454, 4.271, 7.909], [7.458, 3.813, 15.072], [7.463, 6.754, 8.431], [4.55, 1.996, 14.601], [7.429, 1.403, 15.684], [3.888, 0.28, 6.425], [4.923, 3.544, 5.847], [3.171, 8.617, 9.307], [9.679, 10.195, 7.702], [6.173, 1.562, 19.481], [2.254, 3.208, 21.443], [10.029, 3.2, 21.637], [3.659, 8.449, 21.933], [2.287, 1.451, 23.394], [7.538, 1.452, 23.394], [10.042, 7.591, 18.186], [0.907, 10.673, 17.514], [10.022, 6.696, 21.642], [7.532, 4.95, 23.408], [0.601, 3.142, 17.853], [7.115, 10.394, 13.781], [0.84, 1.315, 19.793], [2.047, 7.509, 14.74], [8.905, 4.946, 21.933], [2.282, 4.948, 23.403], [-0.152, 1.445, 23.452], [3.428, 10.32, 17.698], [2.246, 6.694, 21.446], [0.957, 6.112, 18.131], [7.496, 6.694, 21.447], [7.314, 6.589, 19.361], [7.505, 3.21, 21.447], [10.029, 10.194, 21.634], [6.288, 8.336, 19.104], [3.514, 8.614, 19.729], [0.996, 3.199, 23.025], [7.535, 8.447, 23.398], [1.06, 8.445, 19.25], [5.094, 8.454, 23.463], [4.693, 8.722, 17.83], [-0.417, 1.476, 18.271], [8.675, 10.43, 17.826], [8.57, 4.914, 19.85], [3.658, 4.95, 21.932], [6.247, 3.202, 23.03], [4.775, 10.199, 21.641], [7.926, 8.047, 14.832], [-0.359, 5.524, 14.966], [3.59, 3.109, 17.716], [8.755, 8.28, 19.729], [3.199, 4.958, 19.783], [6.052, 3.06, 17.284], [-0.156, 8.448, 23.458], [3.857, 6.672, 15.026], [5.098, 1.45, 23.455], [8.91, 8.445, 21.93], [5.091, 4.95, 23.462], [4.712, 1.452, 18.091], [3.664, 1.452, 21.929], [2.283, 8.447, 23.4], [6.242, 6.7, 23.033], [4.78, 3.203, 21.64], [4.68, 4.851, 17.446], [4.772, 6.702, 21.646], [7.334, 10.234, 19.238], [2.253, 10.198, 21.444], [2.466, 6.785, 19.325], [6.496, 1.668, 13.818], [6.102, 4.97, 19.032], [0.995, 10.195, 23.025], [8.66, 1.551, 19.816], [7.505, 10.198, 21.446], [7.384, 3.291, 19.337], [-0.159, 4.946, 23.459], [8.915, 1.447, 21.928], [6.245, 10.199, 23.027], [3.486, 1.373, 19.743], [5.992, 10.339, 17.641], [0.991, 6.694, 23.029], [4.401, 8.355, 15.917], [2.031, 10.242, 19.265], [8.401, 9.862, 15.717], [8.534, 8.877, 12.856], [8.311, 6.542, 17.617], [9.074, 10.651, 11.664], [8.502, 2.96, 17.566], [0.619, 0.774, 12.728], [2.136, 3.111, 19.318], [4.101, 6.75, 18.126], [1.967, 3.074, 14.921], [3.064, 5.36, 16.235], [1.058, 4.511, 16.28], [10.082, 10.112, 14.336], [6.296, 8.897, 11.622], [10.125, 8.474, 16.523], [1.385, 9.457, 15.626], [5.318, 6.332, 11.896], [0.924, 6.17, 13.31], [4.863, 3.629, 12.241], [5.607, 5.749, 15.911], [7.997, 6.034, 15.4]]}, "run_times": ["melt and quench of 2 cells with the learned potential PET-MAD, 64 runs (164 atoms): 2,551 to 5,134 s each on 4 vCPUs (AMD EPYC, Intel Xeon).", "r²SCAN relaxation, 128 runs (164 atoms): 140 to 786 s each on 16 vCPUs (AMD EPYC, Intel Xeon).", "HSE06 single point, 4 runs (164 atoms): 558 to 772 s each on 16 vCPUs (AMD EPYC)."]}